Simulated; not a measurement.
{"material": "NbAl₃ on GaN(000-1)", "family": "contacts to nitride semiconductors", "design": {"semiconductor": "GaN", "face": "(000-1)", "contact": "NbAl3"}, "name": "NbAl₃ on GaN(000-1)", "semiconductor": "GaN", "semiconductor_face": "(000-1)", "contact": "NbAl3", "contact_structure": "D0₂₂", "contact_space_group": "I4/mmm", "spin": "none, so any magnetic order is left out", "terminating_element": null, "segregated_element": null, "method": "Periodic cells of alternating semiconductor and contact, each with two interfaces and its own orientation of the contact, which takes the strain. The learned potential PET-MAD chose each cell's endings and arrangement. Our DFT code then relaxed all but the semiconductor's middle in r²SCAN (PAW, 480 eV). A barrier joins r²SCAN's Fermi level to the bulk's HSE06 band edges through the electrostatic potential in that middle, with spin–orbit coupling in the valence edge. It is the named face's, and the interface energy is the mean of that face's and the opposite one's. The interface energy is against the bulk semiconductor and the strained contact, whose strain energy is the learned potential's, at the chemical potentials given, which are in the middle of any range that is left free, and against the pure element for any added atoms. That with no reservoir has each cell at the potentials that favour it least, of those that the two crystals allow. A relaxation has settled once its forces are under 0.12 eV/Å and the next step promises under 0.03 eV, or once they are under 0.35 eV/Å and two steps have gained under 0.03 eV.", "check_against_measurements": {"summary": "This method failed its comparison with measurements on such contacts. Against published electron barriers of 13 contacts on GaN and AlN, it was 1.16 eV off (root mean square), though studies of n-type and p-type layers differ by more than that among themselves. Within one study, the difference between two contacts was 1.00 eV off, which is worse than the 0.42 eV of predicting none. AlGaN₂, BN, most compounds and interface energies are unchecked. That comparison came before the search was made to favour stoichiometric faces, and a rerun of most of its cases was still worse than predicting none. The calculated gaps of GaN and AlN are 3.15 and 5.61 eV, against a measured 3.43 (Liu et al., MRS Proceedings) and 6.02 (Physical Review B 82, 075208, 2010). So these values are this method's, and aren't known to be a real contact's.", "properties": {}}, "notes": ["on this polar face the barrier is rough, as the potential's slope in the semiconductor's middle is followed in a straight line to the face", "every interface is clean and at 0 K; the search lets the outer 3 to 4 Å of each crystal mix, which for a reactive metal can take up most or all of the contact, as that may be only 11 Å thick", "the search is short and can miss the lowest arrangement, and the barriers have no image lowering or band bending", "the k-mesh is shifted to leave out the zone's centre, so states at a band's very edge aren't sampled; a negative barrier means that the Fermi level lies in the band, and its size is rough", "VASP supplied the band edges' small steps from the k-mesh to the true extrema, and the spin–orbit shift", "in choosing the cells, any more or less N than a stoichiometric face has was priced at whichever end of the semiconductor's range of chemical potentials favours it least", "the search could add or remove outer atoms, so the element that meets the contact needn't be the one that usually ends this face"], "caution": "Some of these results are doubtful; see the notes after them.", "electron_barrier_eV": 0.18, "hole_barrier_eV": 2.97, "hse06_band_gap_eV": 3.15, "interface_energy_J_per_m2": -0.48, "interface_energy_with_no_reservoir_J_per_m2": 0.52, "values_are": "means over the cells", "cells_without_a_result": 0, "barrier_standard_error_eV": 0.27, "barrier_standard_error_is": "from the 0.27 eV by which such a contact's cells usually scatter", "chemical_potentials_against_the_elements_eV": {"Ga": -0.65, "N": -0.65, "Nb": -0.96, "Al": -0.32}, "cells": [{"contact_face": "(001)", "contact_strains_percent": [1.8, -2.0], "area_angstrom2": 44.0, "formula": "Al32Ga39N45Nb9", "electron_barrier_eV": 0.18, "hole_barrier_eV": 2.97, "interface_energy_J_per_m2": -0.48, "rough_electron_barrier_at_the_opposite_face_eV": 0.73, "k_mesh": [6, 4, 1], "largest_force_eV_per_angstrom": 0.079, "relaxation_settled": true, "thickest_mixed_layer_angstrom": 0.6, "contact_atoms": 41, "contact_atoms_over_3.6_angstrom_from_the_semiconductors": 24, "structure_from_the_learned_potential": {"lattice_angstrom": [[4.783, 2.761, 0.0], [-6.377, 5.523, 0.0], [2.835, -1.749, 36.182]], "species": ["Al", "Al", "Nb", "Al", "Nb", "Nb", "Al", "Al", "N", "Al", "N", "Al", "N", "Al", "N", "N", "N", "Ga", "Ga", "Ga", "Ga", "Ga", "N", "N", "N", "N", "Ga", "Ga", "Ga", "Ga", "Ga", "N", "N", "N", "N", "N", "Ga", "Ga", "Ga", "Ga", "Ga", "N", "N", "N", "N", "N", "Ga", "Ga", "Ga", "Ga", "Ga", "N", "N", "N", "N", "N", "Ga", "Ga", "Ga", "Ga", "Ga", "N", "N", "N", "N", "N", "Ga", "Ga", "Ga", "Ga", "Ga", "N", "N", "N", "N", "N", "Ga", "Ga", "Ga", "Ga", "Ga", "N", "N", "N", "N", "N", "Ga", "Ga", "Ga", "Ga", "Al", "N", "N", "N", "N", "N", "Al", "Al", "Al", "Al", "Al", "Nb", "Nb", "Nb", "Al", "Al", "Al", "Al", "Al", "Al", "Al", "Al", "Al", "Al", "Al", "Al", "Nb", "Nb", "Nb", "Al", "Al", "Al", "Al", "Al", "Al"], "cartesian_positions_angstrom": [[0.653, 2.234, -13.205], [-3.156, 3.137, -12.987], [3.041, 3.609, -12.959], [-2.059, 6.767, -12.998], [-0.71, 4.453, -13.018], [-4.48, 5.469, -13.01], [-1.611, 2.782, -10.68], [-1.582, 8.253, -10.68], [3.192, 3.68, -10.2], [0.004, 5.635, -10.602], [-0.014, 3.711, -10.157], [-3.078, 5.46, -10.606], [-4.756, 6.409, -10.166], [1.58, 2.748, -10.69], [-1.594, 6.47, -9.971], [-3.163, 3.661, -9.973], [1.594, 2.756, -7.537], [-4.773, 6.421, -8.113], [-3.183, 3.671, -8.03], [-1.598, 6.448, -8.03], [-0.011, 3.693, -8.109], [3.194, 3.682, -8.113], [-6.379, 5.541, -7.478], [-3.197, 5.52, -7.445], [-1.578, 2.745, -7.474], [-0.003, 5.511, -7.446], [-3.192, 5.524, -5.482], [-1.585, 2.755, -5.496], [0.001, 5.516, -5.482], [0.001, 0.009, -5.497], [1.596, 2.759, -5.524], [-4.785, 6.449, -4.884], [-3.182, 3.678, -4.882], [-1.594, 6.448, -4.883], [3.183, 3.677, -4.889], [0.007, 3.673, -4.885], [-4.783, 6.443, -2.917], [-3.188, 3.682, -2.917], [-1.594, 6.443, -2.917], [3.188, 3.682, -2.917], [0.0, 3.682, -2.917], [-3.188, 5.522, -2.277], [-1.594, 2.761, -2.277], [0.0, 5.522, -2.277], [0.0, 0.0, -2.277], [1.594, 2.761, -2.277], [-3.188, 5.522, -0.32], [-1.594, 2.761, -0.32], [0.0, 5.522, -0.32], [0.0, 0.0, -0.32], [1.594, 2.761, -0.32], [-4.783, 6.443, 0.32], [-3.188, 3.682, 0.32], [-1.594, 6.443, 0.32], [3.188, 3.682, 0.32], [0.0, 3.682, 0.32], [-4.783, 6.443, 2.277], [-3.188, 3.682, 2.277], [-1.594, 6.443, 2.277], [3.188, 3.682, 2.277], [0.0, 3.682, 2.277], [-3.188, 5.522, 2.917], [-1.594, 2.761, 2.917], [0.0, 5.522, 2.917], [0.0, 0.0, 2.917], [1.594, 2.761, 2.917], [-3.189, 5.529, 4.863], [-1.592, 2.761, 4.86], [-0.002, 5.528, 4.86], [0.0, 0.003, 4.857], [1.598, 2.762, 4.863], [-4.789, 6.442, 5.52], [-3.187, 3.685, 5.504], [-1.596, 6.451, 5.519], [3.193, 3.681, 5.521], [0.002, 3.684, 5.504], [-3.187, 3.69, 7.435], [0.006, 3.684, 7.436], [-4.803, 6.436, 7.46], [-1.598, 6.464, 7.459], [3.203, 3.677, 7.461], [-0.0, 5.524, 8.085], [-1.594, 2.77, 8.091], [-3.194, 5.531, 8.093], [1.6, 2.76, 8.097], [-1.6, 8.284, 8.199], [0.015, 5.517, 10.004], [-1.589, 2.793, 10.012], [-3.199, 5.546, 10.015], [1.618, 2.751, 10.018], [4.774, 2.761, 10.1], [-3.204, 3.706, 10.68], [0.029, 3.671, 10.683], [-1.593, 6.451, 10.703], [3.212, 3.706, 10.709], [1.553, 0.905, 10.711], [-1.363, 6.054, 12.54], [2.893, 4.072, 12.54], [-3.364, 3.947, 12.563], [0.137, 3.405, 12.563], [-4.773, 6.447, 12.609], [-1.606, 3.676, 14.554], [-5.232, 4.623, 14.627], [2.021, 2.729, 14.624], [-0.321, 1.306, 14.637], [0.784, 5.056, 14.632], [-2.894, 6.042, 14.653], [-3.437, 4.152, 16.754], [0.222, 3.201, 16.75], [3.975, 2.297, 16.761], [-1.049, 5.533, 16.75], [2.617, 4.581, 16.748], [1.582, 0.915, 16.778], [-0.533, 7.364, 18.9], [-1.608, 3.673, 18.892], [2.101, 2.752, 18.902], [-0.292, 1.372, 18.894], [-2.92, 5.985, 18.895], [0.783, 5.056, 18.889], [1.575, 0.921, 21.05], [-1.037, 5.524, 21.051], [2.621, 4.587, 21.071], [3.997, 2.326, 21.051], [-3.464, 4.131, 21.049], [0.229, 3.201, 21.07]]}, "structure_relaxed_in_r2scan": {"lattice_angstrom": [[4.783, 2.761, 0.0], [-6.377, 5.523, 0.0], [3.04, -2.014, 36.272]], "species": ["Al", "Al", "Nb", "Al", "Nb", "Nb", "Al", "Al", "N", "Al", "N", "Al", "N", "Al", "N", "N", "N", "Ga", "Ga", "Ga", "Ga", "Ga", "N", "N", "N", "N", "Ga", "Ga", "Ga", "Ga", "Ga", "N", "N", "N", "N", "N", "Ga", "Ga", "Ga", "Ga", "Ga", "N", "N", "N", "N", "N", "Ga", "Ga", "Ga", "Ga", "Ga", "N", "N", "N", "N", "N", "Ga", "Ga", "Ga", "Ga", "Ga", "N", "N", "N", "N", "N", "Ga", "Ga", "Ga", "Ga", "Ga", "N", "N", "N", "N", "N", "Ga", "Ga", "Ga", "Ga", "Ga", "N", "N", "N", "N", "N", "Ga", "Ga", "Ga", "Ga", "Al", "N", "N", "N", "N", "N", "Al", "Al", "Al", "Al", "Al", "Nb", "Nb", "Nb", "Al", "Al", "Al", "Al", "Al", "Al", "Al", "Al", "Al", "Al", "Al", "Al", "Nb", "Nb", "Nb", "Al", "Al", "Al", "Al", "Al", "Al"], "cartesian_positions_angstrom": [[0.431, 2.507, -13.188], [-3.381, 3.364, -13.023], [2.85, 3.838, -13.048], [-2.226, 7.053, -13.15], [-0.97, 4.728, -13.158], [-4.659, 5.74, -13.086], [-1.555, 2.831, -10.695], [-1.578, 8.248, -10.684], [3.214, 3.694, -10.159], [0.02, 5.503, -10.634], [0.046, 3.643, -10.007], [-3.059, 5.442, -10.694], [-4.726, 6.39, -10.158], [1.61, 2.731, -10.678], [-1.569, 6.444, -10.005], [-3.16, 3.651, -10.007], [1.632, 2.726, -7.484], [-4.752, 6.405, -8.145], [-3.175, 3.657, -8.078], [-1.582, 6.427, -8.077], [0.018, 3.655, -8.08], [3.203, 3.679, -8.141], [-6.362, 5.526, -7.481], [-3.179, 5.502, -7.447], [-1.581, 2.733, -7.446], [0.01, 5.499, -7.434], [-3.184, 5.513, -5.503], [-1.586, 2.744, -5.502], [0.007, 5.51, -5.496], [0.008, -0.002, -5.52], [1.612, 2.744, -5.522], [-4.778, 6.434, -4.866], [-3.178, 3.672, -4.862], [-1.589, 6.44, -4.868], [3.196, 3.667, -4.866], [0.014, 3.664, -4.868], [-4.783, 6.443, -2.917], [-3.188, 3.682, -2.917], [-1.594, 6.443, -2.917], [3.188, 3.682, -2.917], [0.0, 3.682, -2.917], [-3.188, 5.522, -2.277], [-1.594, 2.761, -2.277], [0.0, 5.522, -2.277], [0.0, 0.0, -2.277], [1.594, 2.761, -2.277], [-3.188, 5.522, -0.32], [-1.594, 2.761, -0.32], [0.0, 5.522, -0.32], [0.0, 0.0, -0.32], [1.594, 2.761, -0.32], [-4.783, 6.443, 0.32], [-3.188, 3.682, 0.32], [-1.594, 6.443, 0.32], [3.188, 3.682, 0.32], [0.0, 3.682, 0.32], [-4.783, 6.443, 2.277], [-3.188, 3.682, 2.277], [-1.594, 6.443, 2.277], [3.188, 3.682, 2.277], [0.0, 3.682, 2.277], [-3.188, 5.522, 2.917], [-1.594, 2.761, 2.917], [0.0, 5.522, 2.917], [0.0, 0.0, 2.917], [1.594, 2.761, 2.917], [-3.19, 5.529, 4.871], [-1.594, 2.762, 4.867], [-0.003, 5.528, 4.867], [-0.001, 0.003, 4.864], [1.596, 2.763, 4.871], [-4.79, 6.444, 5.513], [-3.188, 3.685, 5.499], [-1.595, 6.452, 5.513], [3.192, 3.684, 5.515], [0.001, 3.685, 5.5], [-3.188, 3.69, 7.445], [0.004, 3.686, 7.446], [-4.801, 6.441, 7.466], [-1.598, 6.463, 7.467], [3.2, 3.684, 7.47], [-0.0, 5.525, 8.077], [-1.595, 2.775, 8.086], [-3.194, 5.532, 8.076], [1.6, 2.766, 8.084], [-1.601, 8.288, 8.178], [0.01, 5.522, 10.018], [-1.591, 2.799, 10.033], [-3.207, 5.544, 10.019], [1.618, 2.756, 10.03], [4.774, 2.767, 10.1], [-3.21, 3.709, 10.666], [0.034, 3.677, 10.675], [-1.599, 6.455, 10.666], [3.216, 3.712, 10.688], [1.554, 0.912, 10.679], [-1.429, 6.128, 12.533], [2.93, 4.023, 12.546], [-3.34, 3.972, 12.563], [0.12, 3.399, 12.566], [-4.747, 6.435, 12.599], [-1.607, 3.651, 14.539], [-5.263, 4.603, 14.605], [2.041, 2.729, 14.601], [-0.3, 1.315, 14.665], [0.778, 5.048, 14.612], [-2.91, 6.006, 14.683], [-3.457, 4.122, 16.765], [0.234, 3.205, 16.759], [3.973, 2.287, 16.767], [-1.055, 5.524, 16.771], [2.623, 4.568, 16.768], [1.576, 0.905, 16.778], [-0.549, 7.351, 18.934], [-1.609, 3.664, 18.928], [2.112, 2.75, 18.93], [-0.274, 1.372, 18.885], [-2.939, 5.96, 18.889], [0.777, 5.052, 18.884], [1.564, 0.899, 21.061], [-1.071, 5.512, 21.061], [2.643, 4.589, 21.067], [3.97, 2.298, 21.066], [-3.461, 4.131, 21.062], [0.233, 3.197, 21.071]]}}], "notes_on_the_results": {"notes": ["in cell 1 one or more of the contact's atoms have at least four N neighbours, as in their nitride, which the mixed layer's thickness can miss; the barrier is that of this reacted interface", "in cell 1 the two interfaces together hold much more N than the semiconductor's formula gives, as the search could add and remove atoms; a real contact with less N to draw on could have another barrier", "at electron barriers under 0.29 eV the Fermi level is inside r²SCAN's own conduction band, whose electrons may hold the barrier up", "a negative interface energy may mean that the two crystals gain by reacting, or may come from where a free chemical potential was put in its range. The barrier is that of the arrangements found, and another search could give a different one", "the search could add or remove atoms at the chemical potentials given, as if from a reservoir, and the interface energy includes what that gained; had the two crystals been their only source, with pure elements left over, the same cells would give 0.52 J/m², or less if those elements reacted in turn"]}, "run_times": ["structure search with the learned potential PET-MAD (125 atoms): 795 s on 16 vCPUs (AMD EPYC).", "r²SCAN relaxation in our DFT code (125 atoms): 254 s on 16 vCPUs (AMD EPYC).", "r²SCAN single point in our DFT code (125 atoms): 411 s on 16 vCPUs (AMD EPYC)."]}